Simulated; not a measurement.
{"formula": "MnFeF5", "space_group": "C2/c", "property": "magnetic ground state among collinear orders", "method": {"name": "r²SCAN+U (U = 1.7 eV on Mn and 2.5 eV on Fe)", "program": "dft", "known_error": "On oxides and halides with a U in our tests, it told rightly whether a magnet has a net moment or is an antiferromagnet in 158 of 184, missed measured ordered moments by 0.3 μB on average, and gave an order to 10 of 11 that really have none. Its competing phases and elements may have used one too. Put on one zero, their energies agreed within 0.13 meV per atom in nine of ten, but about one magnetic run in fifty ended in another state."}, "notes": ["The moments are spins alone, and a site's is that within a sphere whose radius is about 0.4 of its atom's shortest bond.", "A label such as F1 counts that element's sites, in the structure's order.", "In our tests on five chlorides and bromides, the gap in r²SCAN with a U was up to 1.5 eV too narrow. We have tested no fluoride, whose gap may be several eV too narrow."], "caution": "Some of these results are doubtful; see the notes after them.", "structure": {"cell": {"a": 8.672, "b": 6.299, "c": 7.5, "beta": 115.89}, "sites": [["Mn", "4e", 0, 0.4653, 0.25], ["Fe", "4a", 0, 0, 0], ["F", "4e", 0, 0.1034, 0.25], ["F", "8f", 0.0216, 0.2998, 0.9613], ["F", "8f", 0.242, 0.0367, 0.6308]], "relaxed_in": "r²SCAN+U (U = 1.7 eV on Mn and 2.5 eV on Fe)", "starting_structure": "a calculated one from the Alexandria database"}, "values": {"magnetic_order": "ferrimagnetic", "kind_of_order_is_decided_in_this_method": true, "net_moment_μB_per_formula_unit": 0.0, "site_moments_μB": {"Mn": 4.14, "Fe": -4.04, "F1": -0.11, "F2": -0.06, "F3": -0.07}, "list_of_orders": [{"order": "spins opposed in half of the Fe–Mn pairs at 3.48 Å, all of the Fe–Fe pairs at 3.77 Å, half of the Fe–Mn pairs at 3.87 Å, all at 3.93 Å and half of the Mn–Mn pairs at 5.11 Å", "energy_meV_per_magnetic_atom": -81}, {"order": "the ground state's order (spins opposed in all of the Fe–Mn pairs at 3.48 Å, none of the Fe–Fe pairs at 3.77 Å, all of the Fe–Mn pairs at 3.87 Å, all at 3.93 Å and none of the Mn–Mn pairs at 5.11 Å)", "energy_meV_per_magnetic_atom": -80}, {"order": "spins opposed in half of the Fe–Mn pairs at 3.48 Å, all of the Fe–Fe pairs at 3.77 Å, half of the Fe–Mn pairs at 3.87 Å, half at 3.93 Å and none of the Mn–Mn pairs at 5.11 Å", "energy_meV_per_magnetic_atom": -59}, {"order": "parallel spins", "energy_meV_per_magnetic_atom": 0}]}, "ground_state": {"method": "r²SCAN+U", "program": "dft", "energy_above_hull_meV_per_atom": 17}, "notes_on_the_results": {"notes": ["By their coarse meshes of k-points, the list's energies can be several meV off.", "Spins are opposed in all of the Fe–Mn pairs at 3.48 Å and in none of the Fe–Fe pairs at 3.75 Å. The pairs that F bridges at over 140° are Fe–F–Fe at 3.75 Å (142°), all parallel; and Fe–F–Mn at 3.85 Å (144°) and 3.91 Å (171°), all opposed.", "This is the lowest state found from 11 collinear starts. The list's distances and energies, per Mn or Fe atom, are from rougher runs with fewer k-points, on the structure relaxed from parallel spins. With the two compared states relaxed and with the full k-points, this state lies 86 meV per Mn or Fe atom below parallel spins. The order that is lowest in the list ends 1.2 meV per Mn or Fe atom above this one. The list leaves out further states, from −59 up.", "By our own fit to the orders' energies, the couplings compete. So a non-collinear order, which this search leaves out, may be lower."]}}